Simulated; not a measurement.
{"series": "Pd adatoms on metals' bcc (110) faces", "what_changes": "the substrate's metal", "about": "These values are gathered from the members' own records, and the series may have further members that aren't given here. A pair of members is compared in the methods that have both. The methods disagree on it if two put it in opposite orders, each by more than any stated margin, and it's otherwise too close to tell if one is within that margin. Signs are counted likewise. A percentage is null where the mean size is within the margin. Agreement between methods doesn't show that they're right.", "quantities": [{"quantity": "barrier for hopping, in the easiest direction, in eV", "methods_and_checks": ["Plane-wave PAW in the DFT code. Sites and paths were searched on a learned potential that was corrected to each member's first method, and were converged in every semilocal one, while any hybrid's values are single points. A barrier for hopping is the highest saddle on the lowest route that was found from the adatom's lowest site to a copy of it, less that site's energy. On flat faces, mostly of metals, r²SCAN+rVV10's barriers have a median error of 26% against 87 measurements, which misses our mark of 20%."], "members": [{"member": "V(110)", "note": "Its own record lists a doubt.", "PBEsol": 0.347, "r²SCAN+rVV10": 0.344, "RPBE": 0.325}, {"member": "Nb(110)", "r²SCAN+rVV10": 0.443, "PBEsol": 0.459, "RPBE": 0.412}, {"member": "Mo(110)", "r²SCAN+rVV10": 0.453, "PBEsol": 0.457, "RPBE": 0.39}, {"member": "Ta(110)", "r²SCAN+rVV10": 0.521, "PBEsol": 0.533, "RPBE": 0.479}, {"member": "W(110)", "r²SCAN+rVV10": 0.514, "PBEsol": 0.511, "RPBE": 0.443}], "agreement": {"margin": 0.02, "all methods": {"on_each_member's_sign": {"agree": 5, "disagree": 0}, "on_each_pair's_order": {"agree": 8, "disagree": 0, "too_close_to_tell": 2}}, "r²SCAN+rVV10 against PBEsol": {"on_each_member's_sign": {"agree": 5, "disagree": 0}, "on_each_pair's_order": {"agree": 8, "disagree": 0, "too_close_to_tell": 2}, "mean_difference": -0.0064, "mean_absolute_difference_as_percent_of_the_mean_size": 1.6, "mean_absolute_difference_in_changes_between_members_as_percent_of_their_mean_size": 11.0}, "RPBE against PBEsol": {"on_each_member's_sign": {"agree": 5, "disagree": 0}, "on_each_pair's_order": {"agree": 9, "disagree": 0, "too_close_to_tell": 1}, "mean_difference": -0.0516, "mean_absolute_difference_as_percent_of_the_mean_size": 11.2, "mean_absolute_difference_in_changes_between_members_as_percent_of_their_mean_size": 26.3}}}, {"quantity": "adsorption energy, in eV", "methods_and_checks": ["Plane-wave PAW in the DFT code. Sites and paths were searched on a learned potential that was corrected to each member's first method, and were converged in every semilocal one, while any hybrid's values are single points. An adsorption energy is from the clean slab and the free atom, and is negative where the atom binds. Against 26 measured adsorption energies of metal atoms, nearly all on metals, r²SCAN+rVV10's median error is 26% (0.53 eV; always guessing the measured median gives 15%), and it binds too strongly in 21. That misses our mark of 10%."], "members": [{"member": "V(110)", "note": "Its own record lists a doubt.", "PBEsol": -5.168, "r²SCAN+rVV10": -5.073, "RPBE": -4.159}, {"member": "Fe(110)", "note": "Its own record lists a doubt.", "RPBE": -3.533, "r²SCAN+rVV10": -4.828}, {"member": "Nb(110)", "r²SCAN+rVV10": -5.022, "PBEsol": -4.985, "RPBE": -3.993}, {"member": "Mo(110)", "r²SCAN+rVV10": -4.82, "PBEsol": -4.83, "RPBE": -3.77}, {"member": "Ta(110)", "r²SCAN+rVV10": -5.482, "PBEsol": -5.4, "RPBE": -4.389}, {"member": "W(110)", "r²SCAN+rVV10": -5.093, "PBEsol": -5.079, "RPBE": -4.019}], "agreement": {"margin": 0.02, "all methods": {"on_each_member's_sign": {"agree": 6, "disagree": 0}, "on_each_pair's_order": {"agree": 13, "disagree": 0, "too_close_to_tell": 2}}, "RPBE against r²SCAN+rVV10": {"on_each_member's_sign": {"agree": 6, "disagree": 0}, "on_each_pair's_order": {"agree": 13, "disagree": 0, "too_close_to_tell": 2}, "mean_difference": 1.08, "mean_absolute_difference_as_percent_of_the_mean_size": 21.3, "mean_absolute_difference_in_changes_between_members_as_percent_of_their_mean_size": 51.0}, "PBEsol against r²SCAN+rVV10": {"on_each_member's_sign": {"agree": 5, "disagree": 0}, "on_each_pair's_order": {"agree": 9, "disagree": 0, "too_close_to_tell": 1}, "mean_difference": 0.0056, "mean_absolute_difference_as_percent_of_the_mean_size": 0.9, "mean_absolute_difference_in_changes_between_members_as_percent_of_their_mean_size": 28.7}}}]}